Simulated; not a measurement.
{"formula": "C6H3Cl2OTl", "space_group": "P2_1/c", "property": "point defect", "of": {"defect": "N on O's site"}, "method": {"name": "HSE06 supercell at one k-point, with the atoms held where r²SCAN+rVV10 left them after a search in PBEsol, and corrected for its size", "program": "VASP 6.6.1, with our DFT code for the band gap and the permittivities, and pydefect 0.10.1 for the correction", "known_error": "Only two deep acceptors' levels were checked, which were 0.06 and 0.13 eV deeper than measured; it binds localised holes less deeply than our study in r²SCAN, by up to 2 eV in the widest gaps."}, "notes": ["Only the nearest neighbours are listed, so longer bonds may be left out.", "In such a compound of Tl, HSE06's gap may be too wide as well as too narrow, and the levels' depths err with it.", "The remaining notes are on the crystal's structure and ground state.", "The gap in r²SCAN+rVV10 is typically 20 to 30% too narrow, by our tests.", "With spin–orbit coupling a gap in r²SCAN+rVV10 is usually too narrow, so it needn't be nearer the real one than the gap without."], "caution": "Some of these results are doubtful; see the notes after them.", "values": {"host_band_gap_eV": 3.78, "stable_charges": [0, -1], "further_charges_may_be_stable": true, "transition_levels": [{"charges": "0/-1", "above_valence_band_eV": 1.65, "below_conduction_band_eV": 2.14}]}, "structure": {"cell": {"a": 3.808, "b": 19.86, "c": 9.657, "beta": 94.3}, "sites": [["Tl", "4e", 0.24, 0.0747, 0.0988], ["H", "4e", 0.1439, 0.6797, 0.5725], ["H", "4e", 0.2098, 0.1124, 0.4858], ["H", "4e", 0.4064, 0.2311, 0.5197], ["C", "4e", 0.2848, 0.6643, 0.6691], ["C", "4e", 0.3582, 0.7107, 0.7741], ["C", "4e", 0.3549, 0.1275, 0.5816], ["C", "4e", 0.3863, 0.5963, 0.6866], ["C", "4e", 0.4293, 0.0803, 0.6851], ["C", "4e", 0.4622, 0.194, 0.6004], ["O", "4e", 0.3197, 0.5519, 0.5871], ["Cl", "4e", 0.2097, 0.7068, 0.2471], ["Cl", "4e", 0.282, 0.5021, 0.1583]], "relaxed_in": "r²SCAN+rVV10", "starting_structure": "a measured one from the Crystallography Open Database"}, "ground_state": {"method": "r²SCAN+rVV10", "program": "our DFT code", "energy_above_hull_meV_per_atom": 339, "magnetic_order": "none"}, "notes_on_the_results": {"notes": ["Charges from +1 to −1 were calculated, in a supercell of 156 atoms whose images lie 10.6 Å apart. There, at one mean-value k-point, away from Γ, VASP relaxed nine defect structures with PBEsol, and then, with r²SCAN+rVV10, the best at each charge that the defect held. A relaxation stops, often at its first step in the second functional, once it is predicted to gain under 4 meV more in the first or 8 meV in the second, and that gain is counted. One that runs out of steps may have up to 50 meV left. The size correction (after Kumagai and Oba) uses a static permittivity taken as 4.3 to 5.6 by axis. In our DFT code's perturbation theory with r²SCAN a polar vibration is too near zero in frequency to fix the permittivity, and that vibration is taken as real and very soft.", "VASP then ran HSE06 on four of the defect's structures and on the perfect cell, with the atoms held. Those are the states that were stable in r²SCAN or might become so, and the hybrid hasn't tested any other charge. The valence-band top is the perfect cell's highest level, moved by r²SCAN's step from its k-point to the true top, and the gap of 3.8 eV is HSE06's by our DFT code. These values leave out spin–orbit coupling, which narrows the ground state's gap by 0.20 eV.", "As the Fermi level rises through the gap, the defect's charge goes from 0 to −1. (0/−1) lies 1.65 eV above the valence-band top and 2.14 eV below the conduction-band bottom. No positive state was found to be stable in the gap (but no starting structure put a second hole into the first one's distortion).", "Counting from the valence-band top, the study from r²SCAN+rVV10's energies, in the same gap, has (0/−1) at 1.86 eV. That study's energy at a charge of 0 isn't plain r²SCAN's, whose self-interaction tends to spread a carrier. The trapped hole's energy is taken from its orbital, as calculated in the same structure without that carrier.", "At a charge of −1, it has 1 C at 1.35 Å, where O had 1 C at 1.32 Å. At a charge of 0, with one unpaired electron and 45% of the atoms' spin on one N and one C, it has 1 C at 1.32 Å, where O had 1 C at 1.32 Å.", "With self-interaction taken out, the study in r²SCAN traps a hole 1.86 eV from the valence-band top, at a charge of 0. Methods can differ by half an eV or more on such a carrier, even on one structure."]}, "run_times": {"this_property": ["Our DFT code, r²SCAN single point, 2 runs (52 atoms): 10 s (16 k-points) and 22 s (54 k-points) on 16 vCPUs (AMD EPYC).", "Our DFT code, r²SCAN single point with band energies, 4 runs (52 atoms): from 15 s (28 k-points, bands at 4 k-points) to 24 s (16 k-points, bands at 48 k-points) on 16 vCPUs (AMD EPYC), summing to 81 s.", "Our DFT code, HSE06 single point with band energies (52 atoms, 10 k-points, bands at 5 k-points): 3.8 min on 32 vCPUs (AMD EPYC).", "Our DFT code, r²SCAN DFPT Γ-point phonons, permittivity and Born charges with their ground state (52 atoms, 16 k-points, further k-points of its own for the field's response): 4.2 min on 16 vCPUs (AMD EPYC).", "pydefect, finite-size charge corrections, 32 runs: 2 to 18 s each on 4 vCPUs (AMD EPYC), summing to 3.3 min.", "Its runs, timed or not, include those on the perfect crystal, and the semilocal search for the defect's structures."]}}